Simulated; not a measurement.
{"formula": "Rb2SeCl6", "space_group": "Fm-3m", "property": "large polarons", "method": {"name": "r²SCAN+rVV10, by Fröhlich's model and Feynman's solution of it, from the band masses, the Born charges and the vibrations at Γ, with the response to a field in r²SCAN", "program": "dft", "known_error": "In our tests on six simple semiconductors and halides, the electrons' coupling lay within 20% of the value that follows from measurements in five (listed by Devreese, arXiv:cond-mat/0004497) and was half of it in CuCl (whose measured phonon we took from memory), and holes, edges of d or f bands and compounds of Pb, Bi or Po weren't tested."}, "notes": ["Spin–orbit coupling is left out. Where an edge is made of the levels of Se, other than s levels, it can change that carrier's mass severalfold, and the other values change with the mass.", "Masses are in electron masses, at the polar phonons' energy from each band edge, and α is the Fröhlich coupling. The model leaves out short-range forces, which can trap a carrier whatever its α.", "The remaining notes are on the crystal's structure and ground state.", "The gap of a halide in r²SCAN+rVV10 is typically 25 to 35% too narrow, by our tests."], "structure": {"cell": {"a": 9.92}, "sites": [["Rb", "8c", 0.25, 0.25, 0.25], ["Se", "4a", 0, 0, 0], ["Cl", "24e", 0.2432, 0, 0]], "relaxed_in": "r²SCAN+rVV10", "starting_structure": "a measured one from the Crystallography Open Database"}, "values": {"electron_frohlich_coupling": 2.6, "electron_polaron_binding_meV": 65, "electron_polaron_mass_m_e": 0.88, "hole_frohlich_coupling": null, "hole_polaron_binding_meV": null, "hole_polaron_mass_m_e": null, "mean_longitudinal_polar_phonon_meV": 24}, "ground_state": {"method": "r²SCAN+rVV10", "program": "dft", "energy_above_hull_meV_per_atom": 0, "magnetic_order": "none"}, "notes_on_the_results": {"notes": ["ε∞ is 3.51 and ε₀ is 7.13, and 1/ε∞ − 1/ε₀, as a mean over directions, is 0.145. The longitudinal polar modes that screen most lie between 11 and 40 meV. One mean stands for them only roughly.", "Electrons, at L: the conductivity mass is 0.52, and α uses ⟨√m⟩² = 0.52. Summed over the polar modes, α is 2.60, and with a mean phonon of 24 meV the length √(ħ/2mω) is 17.3 Å. The polaron is bound by 65.3 meV, and its mass is 0.88.", "Holes, at W: the conductivity mass is 1.6, and α uses ⟨√m⟩² = 2.5. Summed over the polar modes, α is 5.74, and with a mean phonon of 24 meV the length √(ħ/2mω) is 7.9 Å. The polaron is bound by 154 meV, and its mass is 13. By direction and band, the masses run from about 1.3 to 47 or more, so one mass stands for them only roughly. The polaron's binding and mass are unsure, since so strongly coupled a carrier may well trap itself and hop, which a large polaron's model doesn't describe. None of these numbers for the holes counts as a value, since their band is so far from a parabola that the fitted conductivity mass may be far too light."]}, "run_times": {"this_property": ["r²SCAN+rVV10 finite-difference Γ-point phonons with their ground state (9 atoms, 4×4×4 k-mesh): 18 s on 16 vCPUs (AMD EPYC).", "r²SCAN DFPT permittivity and Born charges with their ground state (9 atoms, 4×4×4 k-mesh, further k-points of its own for the field's response): 17 s on 4 vCPUs (AMD EPYC).", "r²SCAN+rVV10 single point with band energies, 2 runs (9 atoms, 4×4×4 k-mesh): 8 s (bands at 35 k-points) and 9 s (bands at 56 k-points) on 4 vCPUs (AMD EPYC).", "Together these used 7.1 vCPU-minutes."]}}